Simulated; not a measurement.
{"formula": "Mg16GaAl12", "space_group": "R3m", "property": "electric field gradients and quadrupole couplings", "method": {"name": "r²SCAN", "program": "dft", "known_error": "In our tests on 74 crystals, 83 quadrupole couplings of various elements lay typically 10% from the measured ones, and within 25% four times in five, though small ones can be far off."}, "notes": ["The gradients are for atoms at rest. Vzz is the tensor's principal value of largest size. A coupling is the size of eQVzz/h, for the isotope's tabulated quadrupole moment Q (Stone, IAEA, INDC(NDS)-0833, 2021). A site's number counts its element's sites in the structure's order."], "caution": "Some of these results are doubtful; see the notes after them.", "values": {"sites": {"Mg1": {"Vzz_1e21_V_per_m2": -0.39, "asymmetry": 0.0, "isotope": "25Mg", "quadrupole_coupling_size_MHz": 1.87, "highest_NQR_line_MHz": 0.562}, "Mg2": {"Vzz_1e21_V_per_m2": 0.24, "asymmetry": 0.79, "isotope": "25Mg", "quadrupole_coupling_size_MHz": 1.14, "highest_NQR_line_MHz": 0.313}, "Mg3": {"Vzz_1e21_V_per_m2": 0.08, "asymmetry": 0.49, "isotope": "25Mg", "quadrupole_coupling_size_MHz": 0.385, "highest_NQR_line_MHz": 0.111}, "Mg4": {"Vzz_1e21_V_per_m2": 0.64, "asymmetry": 0.23, "isotope": "25Mg", "quadrupole_coupling_size_MHz": 3.09, "highest_NQR_line_MHz": 0.916}, "Mg5": {"Vzz_1e21_V_per_m2": 0.43, "asymmetry": 0.99, "isotope": "25Mg", "quadrupole_coupling_size_MHz": 2.06, "highest_NQR_line_MHz": 0.545}, "Ga": {"Vzz_1e21_V_per_m2": -3.04, "asymmetry": 0.0, "isotope": "69Ga", "quadrupole_coupling_size_MHz": 12.6, "highest_NQR_line_MHz": 6.28}, "Al1": {"Vzz_1e21_V_per_m2": 0.21, "asymmetry": 0.33, "Vzz_axis": "at right angles to c", "isotope": "27Al", "quadrupole_coupling_size_MHz": 0.76, "highest_NQR_line_MHz": 0.223}, "Al2": {"Vzz_1e21_V_per_m2": -0.33, "asymmetry": 0.57, "Vzz_axis": "at 24° to its shortest bond (to Al)", "isotope": "27Al", "quadrupole_coupling_size_MHz": 1.15, "highest_NQR_line_MHz": 0.328}, "Al3": {"Vzz_1e21_V_per_m2": 0.51, "asymmetry": 0.68, "Vzz_axis": "along its bonds to Ga and Mg", "isotope": "27Al", "quadrupole_coupling_size_MHz": 1.82, "highest_NQR_line_MHz": 0.508}}}, "structure": {"cell": {"a": 14.686, "c": 9.132}, "sites": [["Mg", "3a", 0, 0, 0], ["Mg", "9b", 0.0988, 0.9012, 0.4917], ["Mg", "9b", 0.116, 0.884, 0.8851], ["Mg", "9b", 0.2004, 0.7996, 0.1145], ["Mg", "18c", 0.0399, 0.3603, 0.3605], ["Ga", "3a", 0, 0, 0.3131], ["Al", "9b", 0.2085, 0.7915, 0.6053], ["Al", "9b", 0.2706, 0.7294, 0.3702], ["Al", "18c", 0.0009, 0.1846, 0.1815]], "relaxed_in": "r²SCAN", "starting_structure": "a calculated one from the Alexandria database"}, "ground_state": {"method": "r²SCAN", "program": "dft", "energy_above_hull_meV_per_atom": 20, "magnetic_order": "none"}, "notes_on_the_results": {"notes": ["At Al2, a coarser mesh of k-points changes the gradient by 11%.", "At Al3, a coarser mesh of k-points changes the gradient by 8%.", "By Löwdin's projections, Al1's p orbital along the axis of Vzz holds 1.08 electrons, and the two across it 0.99 each on average; Al2's p orbital along the axis of Vzz holds 0.99 electrons, and the two across it 1.02 each on average; Al3's p orbital along the axis of Vzz holds 0.94 electrons, and the two across it 1.00 each on average. These counts move charge from anions to cations, so they compare only between sites with like neighbours, and to about 0.03 electron. In our tests an imbalance of under 0.2 electron followed the gradient poorly.", "At Mg1, Mg2, Mg3, Mg4, Mg5 and Ga, a coarser mesh of k-points may change the gradient by up to a quarter, or by 0.04 × 10²¹ V/m² where it is small.", "Where the asymmetry is near 1, Vzz's sign and axis say little.", "The remaining notes are on the crystal's structure and ground state.", "Another structure of this formula, one from the Materials Project in space group Cm, lies 7 meV per atom below the crystal."]}, "run_times": {"this_property": ["r²SCAN single point with electric field gradients, 2 runs (29 atoms): 12 s (5×5×5 k-mesh) and 25 s (6×6×6 k-mesh) on 16 vCPUs (Intel Xeon).", "r²SCAN single point (29 atoms, 6×6×6 k-mesh): 45 s on 16 vCPUs (Intel Xeon).", "Together these used 22 vCPU-minutes."]}}